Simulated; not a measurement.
{"formula": "Co2FeGa", "space_group": "Fm-3m", "property": "surface energy and work function", "of": {"face": "(1 0 0)", "termination": "half a plane of FeGa, with 2 Co at 1.42 Å beneath it as cut"}, "method": {"name": "r²SCAN on a slab", "program": "dft", "known_error": "In our r²SCAN tests on four faces of Fe and Ni, work functions were 0.25 to 1.0 eV too low, and Fe's mean surface energy matched measurement; other magnets' are untested."}, "notes": ["The slab was started in the crystal's magnetic order, and no other was tried at the face.", "The surface stress is rough: in our test on one face of a metal, it went from 0.8 to 1.9 N/m with the mesh and the thickness.", "The moments are sizes, for each element's outermost atoms, however deep those lie. Each is within a sphere whose radius is about 0.4 of its atom's shortest bond, so a change in that bond at the face changes the value by that alone.", "The cut leaves half of one plane on each side, and a face that ends in a whole plane can have very different values.", "The cut breaks 24.9 Co–Fe (2.46 Å), 24.9 Co–Ga (2.46 Å), 24.9 Fe–Ga (2.84 Å) and 12.4 Co–Co (2.84 Å) bonds per nm², for the two new faces together.", "The slab is bare and stoichiometric. A learned potential (PET-OMat) chose its cut and starting positions, from which r²SCAN relaxed it. A reconstruction may have been missed, and no other thickness was tried.", "The remaining notes are on the crystal's structure and ground state.", "r²SCAN can give a metal moments that are too large, or that the real one lacks, and can choose the wrong order."], "values": {"surface_energy_J_per_m2": 2.77, "work_function_eV": 4.21, "tensile_surface_stress_averaged_over_directions_N_per_m": 2.7, "outer_atoms_move_out_from_slab_middle_A": {"Ga": -0.11, "Fe": -0.17}, "moment_within_spheres_of_topmost_atoms_μB": {"Fe": 3.11, "Co": 1.64}, "their_moment_within_spheres_in_the_crystal_μB": {"Fe": 2.95, "Co": 1.32}}, "structure": {"cell": {"a": 5.671}, "sites": [["Co", "8c", 0.25, 0.25, 0.25], ["Fe", "4a", 0, 0, 0], ["Ga", "4b", 0.5, 0.5, 0.5]], "relaxed_in": "r²SCAN", "starting_structure": "a measured one from the Crystallography Open Database", "slab": {"atoms": 32, "thickness_A": 11.3, "surface_cell": {"a": 5.67, "b": 5.67, "gamma": 90.0}}}, "ground_state": {"method": "r²SCAN", "program": "dft", "energy_above_hull_meV_per_atom": 0, "magnetic_order": "ferromagnetic"}, "notes_on_the_results": {"notes": ["Another cut of this face gives 2.48 J/m², as the mean of its two sides."]}, "run_times": {"this_property": ["The learned potential PET-OMat, first guess at the structure, which DFT may not use (4 atoms): 11 s on 4 vCPUs (AMD EPYC).", "The learned potential PET-OMat, screening and relaxations of candidate slabs, 3 runs (at most 96 atoms): from 21 s (1 face) to 45 s (7 faces) on 16 vCPUs, summing to 97 s.", "r²SCAN relaxation in a fixed cell, 6 runs (spin-polarised, cell with vacuum): from 3.1 min (16 atoms, 81 k-points, 4 steps) to 23 min (32 atoms, 54 k-points, 6 steps) on 16 vCPUs, summing to 68 min.", "r²SCAN single point, 8 runs (spin-polarised): from 85 s (16 atoms, 196 k-points, cell with vacuum) to 20 min (32 atoms, 112 k-points, cell with vacuum) on 16 vCPUs (AMD EPYC), summing to 55 min.", "r²SCAN single point, 3 runs (4 atoms, spin-polarised): from 2.1 min (3,920 k-points) to 4.3 min (4,620 k-points) on 4 vCPUs (AMD EPYC), summing to 8.7 min.", "Together these used 34 vCPU-hours.", "These runs were for 6 cuts of its faces together."]}}